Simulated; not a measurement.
{"formula": "LiInCl4", "space_group": "C2/m", "property": "Bader charges", "method": {"name": "r²SCAN+rVV10, with Bader's analysis of the density", "program": "our DFT code", "known_error": "In our tests on over 100 crystals, our DFT code's and VASP's mean charges of an element differed by 0.01 e in the median, and by about 0.3 e at most, in perchlorates, where our DFT code's match a calculation with all the electrons."}, "notes": ["A Bader charge is not an oxidation state: in a salt it's usually smaller, and in an alloy it also counts how the atoms share the space.", "Our own script averages the atoms' charges, and gives any maximum of the density on a bond between two like atoms of a non-metal or metalloid to those atoms.", "The remaining notes are on the crystal's structure and ground state.", "The gap of a halide in r²SCAN+rVV10 is typically 25 to 35% too narrow, by our tests."], "caution": "The crystal's structure or ground state is in some doubt; see the notes after the results.", "structure": {"cell": {"a": 13.342, "b": 3.727, "c": 6.327, "beta": 118.89}, "sites": [["Li", "2a", 0, 0, 0], ["In", "2d", 0, 0.5, 0.5], ["Cl", "4i", 0.1252, 0, 0.4641], ["Cl", "4i", 0.3855, 0, 0.0602]], "relaxed_in": "r²SCAN+rVV10", "starting_structure": "a calculated one from the Alexandria database"}, "values": {"mean_charges_e": {"Li": 0.91, "In": 1.73, "Cl": -0.66}, "mean_basin_volumes_Å3": {"Li": 3.6, "In": 13.6, "Cl": 30.1}}, "ground_state": {"method": "r²SCAN+rVV10", "program": "our DFT code", "energy_above_hull_meV_per_atom": 8, "magnetic_order": "none"}, "notes_on_the_results": {"notes": ["The remaining notes are on the crystal's structure and ground state.", "Learned potentials relaxed some other structures of this formula and put them higher, and DFT didn't calculate them, so one may still be lower."]}, "run_times": {"this_property": ["Our DFT code, r²SCAN+rVV10 single point with Bader charges (6 atoms, 288 k-points): 14 s on 4 vCPUs (Intel Xeon)."]}}